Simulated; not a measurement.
{"formula": "Ca2FeSbO6", "space_group": "I4/m", "property": "magnetic ground state among collinear orders", "method": {"name": "r²SCAN+U (U = 2.5 eV on Fe)", "program": "dft", "known_error": "On oxides and halides with a U in our tests, it told rightly whether a magnet has a net moment or is an antiferromagnet in 158 of 184, missed measured ordered moments by 0.3 μB on average, and gave an order to 10 of 11 that really have none. Its competing phases and elements may have used any of our builds. Put on one zero, their energies agreed within 0.13 meV per atom in nine of ten, but about one magnetic run in fifty ended in another state."}, "notes": ["The moments are spins alone, and a site's is that within a sphere whose radius is about 0.4 of its atom's shortest bond.", "A label such as O1 counts that element's sites, in the structure's order.", "The values with spin–orbit coupling rest on a further run, with no atom moved and the spins started along c. All the others leave it out.", "In our tests on oxides, the gap in r²SCAN with a U missed measured ones by 0.5 eV on average, and was about as often too wide as too narrow."], "caution": "Some of these results are doubtful; see the notes after them.", "values": {"magnetic_order": "antiferromagnetic", "kind_of_order_is_decided_in_this_method": true, "net_moment_μB_per_formula_unit": 0.0, "site_moments_μB": {"Fe": [4.0, -4.0], "O1": [0.06, -0.06], "O2": [0.08, -0.08]}, "with_spin_orbit": {"sizes_of_spin_moments_μB": {"Fe": 4.0}}, "without_it_on_the_same_k_points": {"sizes_of_spin_moments_μB": {"Fe": 4.0}}, "list_of_orders": [{"order": "the ground state's order (spins opposed in none of the Fe–Fe pairs at 5.45 Å and all at 5.52 Å)", "energy_meV_per_magnetic_atom": -35}, {"order": "spins opposed in all of the Fe–Fe pairs at 5.45 Å and half at 5.52 Å", "energy_meV_per_magnetic_atom": -33}, {"order": "spins opposed in half of the Fe–Fe pairs at 5.45 Å and half at 5.52 Å", "energy_meV_per_magnetic_atom": -24}, {"order": "parallel spins", "energy_meV_per_magnetic_atom": 0}]}, "structure": {"cell": {"a": 5.449, "c": 7.911}, "sites": [["Ca", "4d", 0, 0.5, 0.25], ["Fe", "2a", 0, 0, 0], ["Sb", "2b", 0, 0, 0.5], ["O", "4e", 0, 0, 0.2513], ["O", "8h", 0.1877, 0.3172, 0]], "relaxed_in": "r²SCAN+U (U = 2.5 eV on Fe)", "starting_structure": "a calculated one from the Alexandria database"}, "ground_state": {"method": "r²SCAN+U", "program": "dft", "energy_above_hull_meV_per_atom": 38}, "notes_on_the_results": {"notes": ["By their coarse meshes of k-points, the list's energies can be several meV off.", "The crystal lies 38 meV per atom above another structure of this formula, one from the Materials Project in space group P2_1/c.", "Spins are parallel out to 5.45 Å, and opposed in all of the Fe–Fe pairs at 5.52 Å and in none at 7.71 Å. The spins form alternating (001) layers, 4.0 Å apart.", "This is the lowest state found from five collinear starts. The list's distances and energies, per Fe, are from rougher runs with fewer k-points, on the structure relaxed from parallel spins. With the two compared states relaxed and with the full k-points, this state lies 35 meV per Fe below parallel spins. The list leaves out the state without moments, which lies at +2891."]}}